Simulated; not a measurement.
{"formula": "LiAgRhF6", "space_group": "P-31c", "property": "orbital make-up of the electronic states", "method": {"name": "r²SCAN, with Löwdin's projections of the states", "program": "our DFT code", "known_error": "In our tests on 61 crystals, our DFT code and VASP agreed within 0.05 eV on a centre and 1 point on a share nine times in ten, but another choice of orbitals often changes a share by 10 to 60% of itself, and typically moves a centre by 0.1 eV, or by 0.3 for an early metal's d and 0.7 for a metal's p."}, "notes": ["Our DFT code projects the states on free atoms' orbitals, made orthogonal by Löwdin's method, and our own script averages over energy, so counts and shares are approximate.", "A shell's centre is the mean energy of the middle 80% of its filled states, over all its element's atoms, and its marks are the means around their 10% and 90% points. Its count includes its share of the bonds, so a formally empty shell has one too.", "What a shell has below the lowest energy that is counted, as in the 2s bands of N, O and F, is left out, so its count can be short.", "Energies are from the Fermi level, and states are counted down to −12 eV. A shell may have gaps between its marks, so its centre is a mean and needn't be a level. Weight in a distant band can pull a mark far out, and the centre too.", "Densities of states are of both spins, and are converged to about 5%, except beside narrow peaks and in dips. Those at the Fermi level are averaged over about 0.1 eV, so beside a steep edge they take in its tail.", "The rest of the states lies in shells that aren't named, such as most elements' outer s, or in no orbital, as between the atoms. Most metals' empty p shells aren't projected on, so their neighbours' counts and shares take in part of that weight.", "The remaining notes are on the crystal's structure and ground state.", "Without a U, r²SCAN can turn an insulating oxide or halide with moments into a metal.", "r²SCAN can give a metal moments that are too large, or that the real one lacks, and can choose the wrong order."], "caution": "The crystal's structure or ground state is in some doubt; see the notes after the results.", "values": {"filled_shells": {"Ag 4d": {"electrons_per_atom": 9.6, "centre_eV": -1.7, "lower_mark_eV": -4.0, "upper_mark_eV": -0.6}, "Rh 4d": {"electrons_per_atom": 6.8, "centre_eV": -2.85, "lower_mark_eV": -6.5, "upper_mark_eV": -0.3}, "F 2p": {"electrons_per_atom": 5.6, "centre_eV": -4.39, "lower_mark_eV": -6.2, "upper_mark_eV": -2.4}}, "states_at_the_fermi_level_per_eV_per_atom": 0.38, "mean_states_per_eV_per_atom_in_ranges_from_the_fermi_level": {"−1.5 to 0 eV": 0.66, "−0.3 to 0 eV": 0.52, "0 to 0.3 eV": 0.36, "0 to 1.5 eV": 0.073}, "shares_at_the_fermi_level_percent": {"Rh 4d": 44, "F 2p": 29, "Ag 4d": 26, "the rest": 2}, "states_at_the_fermi_level_per_eV_per_atom_of_its_element": {"Ag 4d": 0.88, "Rh 4d": 1.48, "F 2p": 0.16}}, "structure": {"cell": {"a": 5.168, "c": 9.814}, "sites": [["Li", "2c", "1/3", "2/3", 0.25], ["Ag", "2b", 0, 0, 0], ["Rh", "2d", "2/3", "1/3", 0.25], ["F", "12i", 0.0109, 0.3657, 0.6398]], "relaxed_in": "r²SCAN", "starting_structure": "a calculated one from the Alexandria database"}, "ground_state": {"method": "r²SCAN", "program": "our DFT code", "energy_above_hull_meV_per_atom": 0, "magnetic_order": "ferromagnetic"}, "notes_on_the_results": {"notes": ["Within 1.5 eV of the Fermi level the density of states, per eV and atom and averaged over about 0.1 eV, is highest (1.15) at −0.35 eV. It stays above half of that from −1.03 to −0.18 eV. Within 1.5 eV of the Fermi level it is lowest (0.000) at +1.30 eV.", "The remaining notes are on the crystal's structure and ground state.", "The Ag and Rh ions lie on a symmetry axis and, by a rough count from the net moment, may have their d level partly filled, and no run started from a Jahn–Teller distortion that alternates from ion to ion. So r²SCAN could have missed a gap that needs such a distortion, or an order of the orbitals or charges.", "The ground state leaves out spin–orbit coupling, which is strong on Rh, and can change or remove the moments, and with them the order and any gap."]}, "run_times": {"this_property": ["Our DFT code, r²SCAN single point with density of states (18 atoms, 256 k-points, 1,575-point k-mesh for the density of states, spin-polarised): 45 s on 16 vCPUs (AMD EPYC)."]}}